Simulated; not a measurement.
{"formula": "Na2LiAlF6", "space_group": "P2_1/c", "property": "surface energy and band edges", "of": {"face": "(0 0 1)", "terminations": ["F, with 2 Na at 0.10 Å beneath it as cut", "2 F, with LiAl at 0.31 Å beneath it as cut"]}, "method": {"name": "r²SCAN on a slab, with HSE06 for the band edges that are marked so", "program": "dft", "known_error": "In our tests on ten faces, ionisation energies were on average 0.4 eV off in HSE06 and 0.8 in r²SCAN, and up to 1.1 and 1.7 too low (MgO), and seven faces' affinities 0.3 and 0.4 eV off on average, and up to 0.9 and 1.2; the surface energy is untested."}, "notes": ["The band edges are the crystal's own, and leave out the face's states in the gap, which either side may hold.", "The cut breaks 21.5 Na–F (2.30 to 2.59 Å), 3.6 Al–F (1.81 Å) and 3.6 Li–F (2.00 Å) bonds per nm², for the two new faces together.", "The slab's two sides differ, so its energy and stress are their means, and any pair of numbers is in the order of the terminations.", "The slab is bare and stoichiometric. A learned potential (PET-OMat) chose its cut and starting positions, from which r²SCAN relaxed it, with its middle held. A reconstruction may have been missed.", "The remaining notes are on the crystal's structure and ground state.", "The gap of a halide in r²SCAN is typically 25 to 35% too narrow, by our tests."], "caution": "Some of these results are doubtful; see the notes after them.", "values": {"mean_surface_energy_J_per_m2": 0.7, "ionisation_energy_eV": [8.01, 9.09], "electron_affinity_eV": [-0.55, 0.53], "ionisation_energy_hse06_eV": [9.12, 10.21], "electron_affinity_hse06_eV": [-0.81, 0.28], "filled_surface_states_above_valence_top_eV": 0.88, "mean_tensile_surface_stress_averaged_over_directions_N_per_m": 0.5, "outer_atoms_move_out_from_slab_middle_A": [{"F": 0.02}, {"F": 0.01}]}, "structure": {"cell": {"a": 5.222, "b": 5.338, "c": 9.063, "beta": 125.05}, "sites": [["Na", "4e", 0.239, 0.0468, 0.7497], ["Li", "2a", 0, 0, 0], ["Al", "2d", 0.5, 0, 0.5], ["F", "4e", 0.1816, 0.1935, 0.4605], ["F", "4e", 0.2674, 0.7225, 0.457], ["F", "4e", 0.3432, 0.0217, 0.2636]], "relaxed_in": "r²SCAN", "starting_structure": "a measured one from the Crystallography Open Database", "slab": {"atoms": 60, "thickness_A": 22.3, "surface_cell": {"a": 5.22, "b": 5.34, "gamma": 90.0}}}, "ground_state": {"method": "r²SCAN", "program": "dft", "energy_above_hull_meV_per_atom": 0, "magnetic_order": "none"}, "notes_on_the_results": {"notes": ["The slab's lowest empty level lies 1.1 eV below the crystal's conduction band. It isn't counted as a state of the face, since it is bound by under 0.7 eV, if at all, and so probably spreads into the vacuum.", "The gap is wider than any in our tests, so the band edges may be off by more than in those.", "Another cut of this face gives 0.62 J/m².", "The remaining notes are on the crystal's structure and ground state.", "Learned potentials relaxed some other structures of this formula and put them higher, and DFT didn't calculate them, so one may still be lower."]}, "run_times": {"this_property": ["The learned potential PET-OMat, first guess at the structure, which DFT may not use (20 atoms): 8 s on 4 vCPUs (AMD EPYC).", "The learned potential PET-OMat, screening and relaxations of candidate slabs, 4 runs (at most 128 atoms): from 79 s (1 face) to 9.8 min (14 faces) on 16 vCPUs (AMD EPYC), summing to 14 min.", "r²SCAN relaxation in a fixed cell, 8 runs (cell with vacuum): from 18 s (40 atoms, 9 k-points, 6 steps) to 34 s (60 atoms, 12 k-points, 6 steps) on 16 vCPUs (AMD EPYC), summing to 3.2 min.", "r²SCAN single point, 10 runs (cell with vacuum): from 9 s (40 atoms, 16 k-points) to 27 s (60 atoms, 16 k-points) on 16 vCPUs (AMD EPYC), summing to 3.0 min.", "r²SCAN single point, 6 runs: from 10 s (20 atoms, 60 k-points) to 26 s (40 atoms, 6 k-points, cell with vacuum) on 4 vCPUs (AMD EPYC), summing to 1.7 min.", "r²SCAN single point with band energies, 4 runs (60 atoms, cell with vacuum): from 49 s (12 k-points, bands at 22 k-points) to 70 s (16 k-points, bands at 38 k-points) on 16 vCPUs (AMD EPYC), summing to 3.9 min.", "r²SCAN single point with band energies, 2 runs (20 atoms, bands at 1 k-point): 7 s (24 k-points) and 9 s (36 k-points) on 4 vCPUs (AMD EPYC).", "HSE06 single point with band energies (20 atoms, 24 k-points, bands at 2 k-points): 15 s on 16 vCPUs (AMD EPYC).", "HSE06 single point, 4 runs (40 atoms, cell with vacuum): from 29 s to 42 s (both of those: 9 k-points) on 16 vCPUs (AMD EPYC), summing to 2.4 min.", "Together these used 7.4 vCPU-hours.", "These runs were for 4 cuts of its faces together."]}}